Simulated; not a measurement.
{"formula": "Fe2MnAl", "space_group": "I4mm", "property": "orbital make-up of the electronic states", "method": {"name": "r²SCAN, with Löwdin's projections of the states", "program": "our DFT code", "known_error": "In our tests on 61 crystals, our DFT code and VASP agreed within 0.05 eV on a centre and 1 point on a share nine times in ten, but another choice of orbitals often changes a share by 10 to 60% of itself, and typically moves a centre by 0.1 eV, or by 0.3 for an early metal's d and 0.7 for a metal's p."}, "notes": ["Our DFT code projects the states on free atoms' orbitals, made orthogonal by Löwdin's method, and our own script averages over energy, so counts and shares are approximate.", "A shell's centre is the mean energy of the middle 80% of its filled states, over all its element's atoms, and its marks are the means around their 10% and 90% points. Its count includes its share of the bonds, so a formally empty shell has one too.", "Energies are from the Fermi level, and states are counted down to −12 eV, or −17 for Al 3p. A shell may have gaps between its marks, so its centre is a mean and needn't be a level. Weight in a distant band can pull a mark far out, and the centre too.", "Densities of states are of both spins, and are converged to about 5%, except beside narrow peaks and in dips. Those at the Fermi level are averaged over about 0.1 eV, so beside a steep edge they take in its tail.", "The rest of the states lies in shells that aren't named, such as most elements' outer s, or in no orbital, as between the atoms. Most metals' empty p shells aren't projected on, so their neighbours' counts and shares take in part of that weight.", "The remaining notes are on the crystal's structure and ground state.", "r²SCAN puts the magnetic metals Cr, Fe and Co too low in energy beside many of their compounds, so one that has been made can seem unstable, most of all where that element is among its competing phases.", "A non-collinear magnetic order, of which none was calculated, may be lower.", "r²SCAN can give a metal moments that are too large, or that the real one lacks, and can choose the wrong order."], "caution": "The crystal's structure or ground state is in some doubt; see the notes after the results.", "values": {"filled_shells": {"Fe 3d": {"electrons_per_atom": 6.8, "centre_eV": -2.63, "lower_mark_eV": -4.5, "upper_mark_eV": -0.8}, "Mn 3d": {"electrons_per_atom": 5.7, "centre_eV": -2.89, "lower_mark_eV": -4.6, "upper_mark_eV": -1.0}, "Al 3p": {"electrons_per_atom": 2.7, "centre_eV": -3.7, "lower_mark_eV": -6.6, "upper_mark_eV": -0.9}}, "states_at_the_fermi_level_per_eV_per_atom": 0.73, "mean_states_per_eV_per_atom_in_ranges_from_the_fermi_level": {"−1.5 to 0 eV": 0.78, "−0.3 to 0 eV": 0.72, "0 to 0.3 eV": 0.73, "0 to 1.5 eV": 0.77}, "shares_at_the_fermi_level_percent": {"Fe 3d": 58, "Mn 3d": 22, "Al 3p": 9, "the rest": 10}, "states_at_the_fermi_level_per_eV_per_atom_of_its_element": {"Fe 3d": 0.85, "Mn 3d": 0.65, "Al 3p": 0.28}}, "structure": {"cell": {"a": 3.622, "c": 7.716}, "sites": [["Fe", "4b", 0, 0.5, 0], ["Mn", "2a", 0, 0, 0.2472], ["Al", "2a", 0, 0, 0.7484]], "relaxed_in": "r²SCAN", "starting_structure": "a calculated one from the Materials Project"}, "ground_state": {"method": "r²SCAN", "program": "our DFT code", "energy_above_hull_meV_per_atom": 80, "magnetic_order": "antiferromagnetic"}, "notes_on_the_results": {"notes": ["Within 1.5 eV of the Fermi level the density of states, per eV and atom and averaged over about 0.1 eV, is highest (1.46) at the upper end of that range. Within 1.5 eV of the Fermi level it is lowest (0.53) at +0.70 eV.", "The remaining notes are on the crystal's structure and ground state.", "The crystal's structure is within 0.1 Å of space group I4/mmm.", "The crystal's relaxation began in space group Fm-3m with 4 atoms in the primitive cell, and didn't keep that symmetry.", "Another structure of this formula, one from the Materials Project in space group F-43m, lies 71 meV per atom below the crystal."]}, "run_times": {"this_property": ["Our DFT code, r²SCAN single point with density of states (8 atoms, 500 k-points, 2,916-point k-mesh for the density of states, spin-polarised): 54 s on 16 vCPUs (AMD EPYC)."]}}